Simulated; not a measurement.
{"formula": "KHoBeF6", "space_group": "P2_1/m", "property": "core-level shift in X-ray photoemission", "of": {"line": "K 2p", "reference": "potassium, in space group 229"}, "method": {"name": "r²SCAN without spin–orbit coupling, with a core electron taken out of one atom in a supercell of 72 atoms, and the valence electrons relaxed (ΔSCF). Our own script subtracts the reference crystal's result", "program": "VASP 6.6.1, with our DFT code and pydefect 0.10.1 for a charged supercell's images", "known_error": "Our only tests on halides were five lines of Cl, Br and I, whose shifts lay from 0.3 eV below rough measured ones to 1.7 above them, and in oxides with a gap most shifts were about 1 eV too high."}, "notes": ["The hole leaves the supercell charged. The screening part includes a correction of +0.98 eV for its periodic images, with the electrons' permittivity of 2.1 to 2.2 that our DFT code gives in r²SCAN.", "Counted from the valence band's top, as the known error's measurements of such crystals are too, a shift tells as much of that top as of the atom's charge. Counted from the Fermi level, as most spectra are, the line would lie higher by up to that top's real distance from the conduction band. The top is r²SCAN's, whose error differs between kinds of state, so a small shift between two crystals with unlike tops may be the functional's.", "The 4f electrons of Ho are held in the core, so the line is counted from a valence band's top that leaves out their levels, though those may be the real crystal's highest filled ones.", "A positive shift is a higher binding energy than the reference's. The initial-state part is from the level's depth in the ground state, and the screening part is positive where the hole is screened less well than in the reference. Satellites, vibrations and surfaces are left out.", "The level's depth is from the crystal's own cell, and the screening part from two runs of the supercell with the same settings, with the hole and without. There the hole's atom is a species of its own, and the others may have softer PAW files.", "The reference was calculated at its measured structure.", "The remaining notes are on the crystal's structure and ground state.", "Ho is calculated as trivalent, with its 4f electrons held in the core, so their moment and levels are left out. Its PAW file is pslibrary's, regenerated with an added f projector that was set by agreement with VASP.", "The gap in r²SCAN is usually too narrow, but the 4f levels that are left out, above all Pr's and Tb's, can really lie inside a wide gap, and make the real one narrower still."], "structure": {"cell": {"a": 6.29, "b": 5.781, "c": 6.936, "beta": 112.89}, "sites": [["K", "2e", 0.0701, 0.25, 0.2078], ["Ho", "2e", 0.3867, 0.25, 0.8212], ["Be", "2e", 0.7668, 0.25, 0.5357], ["F", "2e", 0.5509, 0.25, 0.5856], ["F", "2e", 0.9878, 0.25, 0.7413], ["F", "4f", 0.2291, 0.5351, 0.5964], ["F", "4f", 0.3202, 0.5019, 0.0377]], "relaxed_in": "r²SCAN", "starting_structure": "a calculated one from the Materials Project"}, "values": {"binding_energy_from_the_valence_band_top_eV": 289.65, "binding_energy_shift_eV": -4.95, "initial_state_part_eV": -7.15, "screening_part_eV": 2.19, "counted_from": "the valence band's top", "reference_counted_from": "the Fermi level"}, "ground_state": {"method": "r²SCAN", "program": "our DFT code", "energy_above_hull_meV_per_atom": 0, "magnetic_order_without_4f_moments": "none"}, "run_times": {"this_property": ["Our DFT code, r²SCAN DFPT permittivity and Born charges with their ground state (18 atoms, 40 k-points): 77 s on 16 vCPUs (AMD EPYC).", "pydefect, image-charge correction: 2 s on 4 vCPUs (AMD EPYC).", "Its runs, timed or not, include those on its reference."]}}